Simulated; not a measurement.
{"formula": "K4Ce3ThSe8", "space_group": "R-3m", "property": "magnetic ground state among collinear orders", "method": {"name": "r²SCAN+rVV10", "program": "dft", "known_error": "On compounds of Ce, Yb and the actinides in our tests, it told rightly whether a magnet has a net moment or is an antiferromagnet in 29 of 41, and gave moments to 30 of 43 that have no magnetic order. Its competing phases and elements may have used any of our builds. Put on one zero, their energies agreed within 0.13 meV per atom in nine of ten, but about one magnetic run in fifty ended in another state."}, "notes": ["The moments are spins alone, and a site's is that within a sphere whose radius is about 0.4 of its atom's shortest bond.", "The values with spin–orbit coupling rest on a further run, with no atom moved and the spins started along c. All the others leave it out. A small change in Ce's spin doesn't show that the coupling matters little.", "The polarisation is averaged over about 0.1 eV.", "r²SCAN leaves the 4f electron of trivalent Ce at the Fermi level, which can make an insulator a metal. A partly filled 4f shell has several states in r²SCAN, and a calculation can end in one that is up to 0.1 eV per atom above the lowest.", "r²SCAN+rVV10 can give a metal moments that are too large, or that the real one lacks, and can choose the wrong order.", "The moment on Ce is the spin alone, without the orbital moment, which opposes the spin and is usually larger."], "caution": "Some of these results are doubtful; see the notes after them.", "values": {"magnetic_order": "ferromagnetic", "kind_of_order_is_decided_in_this_method": false, "net_moment_μB_per_formula_unit": 3.79, "magnetisation_T": 0.09, "site_moments_μB": {"Ce": 1.11, "Th": 0.05}, "spin_polarisation_at_fermi_level_percent": 81, "with_spin_orbit": {"sizes_of_spin_moments_μB": {"Ce": 1.1}, "net_spin_moment_μB_per_formula_unit": 3.83}, "without_it_on_the_same_k_points": {"sizes_of_spin_moments_μB": {"Ce": 1.11}, "net_spin_moment_μB_per_formula_unit": 3.88}, "list_of_orders": [{"order": "parallel spins", "energy_meV_per_magnetic_atom": 0}, {"order": "spins opposed in none of the Ce–Ce pairs at 4.34 Å and all at 7.96 Å", "energy_meV_per_magnetic_atom": 1.9}, {"order": "spins opposed in 1/3 of the Ce–Ce pairs at 4.34 Å and 1/6 at 7.96 Å", "energy_meV_per_magnetic_atom": 6.5}, {"order": "spins opposed in 1/3 of the Ce–Ce pairs at 4.34 Å and 1/3 at 7.96 Å", "energy_meV_per_magnetic_atom": 7.3}]}, "structure": {"cell": {"a": 8.69, "c": 22.66}, "sites": [["K", "3a", 0, 0, 0], ["K", "9e", 0.5, 0, 0], ["Ce", "9d", 0.5, 0, 0.5], ["Th", "3b", 0, 0, 0.5], ["Se", "6c", 0, 0, 0.2388], ["Se", "18h", 0.163, 0.837, 0.5719]], "relaxed_in": "r²SCAN+rVV10", "starting_structure": "a calculated one from the Alexandria database"}, "ground_state": {"method": "r²SCAN+rVV10", "program": "dft", "energy_above_hull_meV_per_atom": 16}, "notes_on_the_results": {"notes": ["By their coarse meshes of k-points, the list's energies can be several meV off.", "The magnetic order is undecided, since the lowest states are too close to rank with confidence. One of them has opposed spins and no net moment, and the values are for another.", "This is the lowest state found from seven collinear starts. The list's distances and energies, per Ce, are from rougher runs with fewer k-points, on the structure relaxed from parallel spins. With the full k-points, and relaxed only where that promised a gain, the best other state lies 0.8 meV per Ce higher. The list leaves out further states, from +52 up.", "The ground state's Fermi level lies about 0.3 eV above a gap of about 0.5 eV, with 1 electron between them for every 16 atoms. It isn't a half-metal: the minority spin has a gap of 2.58 eV, but the Fermi level lies 0.14 eV above it."]}}